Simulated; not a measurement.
{"formula": "Rb3LaEr2Te6", "space_group": "C2/m", "property": "orbital make-up of the electronic states", "method": {"name": "r²SCAN+rVV10, with Löwdin's projections of the states", "program": "our DFT code", "known_error": "In our tests on 61 crystals, our DFT code and VASP agreed within 0.05 eV on a centre and 1 point on a share nine times in ten, but another choice of orbitals often changes a share by 10 to 60% of itself, and typically moves a centre by 0.1 eV, or by 0.3 for an early metal's d and 0.7 for a metal's p."}, "notes": ["Our DFT code projects the states on free atoms' orbitals, made orthogonal by Löwdin's method, and our own script averages over energy, so counts and shares are approximate.", "A shell's centre is the mean energy of the middle 80% of its filled states, over all its element's atoms, and its marks are the means around their 10% and 90% points. Its count includes its share of the bonds, so a formally empty shell has one too.", "Energies are from the valence-band top, and states are counted down to −12 eV, or −17 for Rb 4p, La 5d, Er 5d, Te 5s and Te 5p. A shell may have gaps between its marks, so its centre is a mean and needn't be a level. Weight in a distant band can pull a mark far out, and the centre too.", "The shares of the highest filled and the lowest empty state are means over any states that are degenerate with them. Those within 0.3 eV can differ, since a flatter band nearby can outweigh that state.", "The rest of the states lies in shells that aren't named, such as most elements' outer s, or in no orbital, as between the atoms. Most metals' empty p shells aren't projected on, so their neighbours' counts and shares take in part of that weight.", "The d shells of La and Er are wide enough to take in part of the neighbours' states, so their weight in the filled states can be too high.", "The f shell of La is empty in the free atom, so its count is mixed in from other states, and its weight in the filled states depends much on the projection.", "These states are calculated without spin–orbit coupling, which would split Rb 4p and Te 5p.", "The remaining notes are on the crystal's structure and ground state.", "Er is calculated as trivalent, with its 4f electrons held in the core, so their moment and levels are left out. Its PAW file is pslibrary's, regenerated with an added f projector that was set by agreement with VASP.", "The ground state leaves out spin–orbit coupling, which may narrow its gap.", "The gap in r²SCAN+rVV10 is typically 20 to 30% too narrow, by our tests."], "values": {"filled_shells": {"Rb 4p": {"electrons_per_atom": 6.0, "centre_eV": -11.07, "lower_mark_eV": -11.3, "upper_mark_eV": -10.6}, "La 5d": {"electrons_per_atom": 1.8, "centre_eV": null, "lower_mark_eV": null, "upper_mark_eV": -1.0}, "La 4f": {"electrons_per_atom": 0.2, "centre_eV": -0.92, "lower_mark_eV": -3.2, "upper_mark_eV": -0.3}, "Er 5d": {"electrons_per_atom": 1.8, "centre_eV": null, "lower_mark_eV": null, "upper_mark_eV": -1.1}, "Te 5s": {"electrons_per_atom": 1.7, "centre_eV": -9.92, "lower_mark_eV": -10.7, "upper_mark_eV": -9.5}, "Te 5p": {"electrons_per_atom": 4.8, "centre_eV": -1.54, "lower_mark_eV": -2.7, "upper_mark_eV": -0.6}}, "shares_within_0.3_eV_of_the_valence_band_top_percent": {"Te 5p": 92, "La 4f": 3, "Er 5d": 2, "La 5d": 1, "the rest": 2}, "shares_within_0.3_eV_of_the_conduction_band_bottom_percent": {"Er 5d": 44, "La 5d": 31, "Te 5p": 7, "La 4f": 1, "the rest": 17}, "shares_of_the_highest_filled_state_percent": {"Te 5p": 95, "La 4f": 4, "the rest": 1}, "shares_of_the_lowest_empty_state_percent": {"Er 5d": 45, "La 5d": 31, "Te 5p": 6, "the rest": 18}}, "structure": {"cell": {"a": 7.853, "b": 13.603, "c": 8.827, "beta": 107.29}, "sites": [["Rb", "2a", 0, 0, 0], ["Rb", "4g", 0, 0.3377, 0], ["La", "2d", 0, 0.5, 0.5], ["Er", "4h", 0, 0.1672, 0.5], ["Te", "4i", 0.2201, 0, 0.7017], ["Te", "8j", 0.2416, 0.3265, 0.7036]], "relaxed_in": "r²SCAN+rVV10", "starting_structure": "a calculated one from the Alexandria database"}, "ground_state": {"method": "r²SCAN+rVV10", "program": "our DFT code", "energy_above_hull_meV_per_atom": 6, "magnetic_order_without_4f_moments": "none"}, "notes_on_the_results": {"notes": ["Part of La 5d lies far down, among the s bands, which pull its lower mark down to −8.7 eV, and can pull its centre too, which comes out at −2.34 eV, so neither is given as a value.", "Part of Er 5d lies far down, among the s bands, which pull its lower mark down to −9.0 eV, and can pull its centre too, which comes out at −2.37 eV, so neither is given as a value.", "The highest energy at which Rb 4p holds most of the states is −10.91 eV, and the next band begins 0.25 eV above that."]}, "run_times": {"this_property": ["Our DFT code, r²SCAN+rVV10 single point with density of states (12 atoms, 48 k-points, 567-point k-mesh for the density of states): 60 s on 16 vCPUs (Intel Xeon)."]}}